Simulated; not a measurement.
{"formula": "Hf2PdAl", "space_group": "P4/nmm", "property": "plasma frequency and Fermi velocity", "method": {"name": "r²SCAN", "program": "The DFT code and BoltzTraP2 26.3.1", "known_error": "In our tests on 28 metals, its plasma frequencies missed the measured ones by 13% in the median and were mostly too high, most of all in the magnets Fe and FeSn, at 1.7 and 2.6 times the measured."}, "notes": ["BoltzTraP2 interpolated the bands from 2184 irreducible k-points. The sums over the Fermi surface are at 300 K, without spin–orbit coupling. The plasma frequency is Drude's, unscreened. All electrons are taken to have one mean free path λ, which isn't calculated. Correlations that make electrons heavier are left out."], "structure": {"origin_choice": 2, "cell": {"a": 4.331, "c": 7.861}, "sites": [["Hf", "2a", 0.75, 0.25, 0], ["Hf", "2c", 0.25, 0.25, 0.2851], ["Pd", "2b", 0.75, 0.25, 0.5], ["Al", "2c", 0.25, 0.25, 0.7219]], "relaxed_in": "r²SCAN", "starting_structure": "a calculated one from the Alexandria database"}, "values": {"plasma_frequency_eV": 3.16, "rms_fermi_velocity_1e5_m_per_s": 3.5, "resistivity_times_mean_free_path_1e-16_ohm_m2": 18.8, "lowest_plasma_frequency_eV": 2.3, "highest_plasma_frequency_eV": 3.51, "resistivity_times_mean_free_path_along_best_axis_1e-16_ohm_m2": 15.6, "resistivity_times_mean_free_path_along_worst_axis_1e-16_ohm_m2": 31.7}, "ground_state": {"method": "r²SCAN", "program": "dft", "energy_above_hull_meV_per_atom": 77, "magnetic_order": "none"}, "notes_on_the_results": {"notes": ["The plasma frequency is 3.51 eV in the ab plane and 2.30 along c, with a root mean square of 3.16. On their own k-mesh, these sums have 0.57 states per eV and atom at the Fermi level.", "The resistivity times λ is 15.6 × 10⁻¹⁶ Ω m² in the ab plane and 31.7 along c, with a harmonic mean of 18.8."]}, "run_times": {"this_property": ["r²SCAN single point with band energies, 2 runs (8 atoms, 294 k-points): 10 s (bands at 60 k-points) and 19 s (bands at 147 k-points) on 4 vCPUs (AMD EPYC).", "r²SCAN single point with band energies, 8 runs (8 atoms, 294 k-points): from 11 s (bands at 324 k-points) to 20 s (bands at 1,092 k-points) on 16 vCPUs (AMD EPYC), summing to 2.1 min.", "BoltzTraP2, band interpolation and Boltzmann transport, 5 runs (8 atoms, 6 bands): from 3 s (60 irreducible k-points) to 32 s (2,184 irreducible k-points) on 4 vCPUs (AMD EPYC), summing to 48 s.", "Together these used 40 vCPU-minutes."]}}